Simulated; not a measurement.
{"material": "amorphous SiO₂/largely crystalline HfO₂ with an oxide layer of Pm, at 10.9×10¹⁴ cations/cm²", "family": "thinner and thicker dipole layers between amorphous silica and largely crystalline hafnia", "design": {"dopant": "Pm", "codopant": null, "share": 50, "cations": 12}, "added_cations_1e14_per_cm2": {"Pm": 10.88}, "method": "Learned potentials made this structure. NEP89 quenched the two films, and PET-MAD relaxed them, and then, with every mass set to 25 u, melted the middle of the stack at 5000 K, held it at 3200 K for 4.5 ps, cooled it to 1400 K in 9 ps and then to 100 K, and relaxed it. r²SCAN in our DFT code at 500 eV (PAW, Γ point, dipole correction) then relaxed it for up to 12 steps, towards 0.12 eV/Å. Atoms tagged 0 stayed where the potentials put them, and those tagged 2 moved as one body. The undoped stacks' and crystalline oxides' values were calculated beforehand in our DFT code, with the same PAW files. A threshold shift is the vacuum step of a blank, which is the same stack with a layer of HfO₂, less this stack's. The learned potential is poor for open 4f shells, so it melted La in place of Pm, and only the DFT relaxation tells the two apart. There Pm is trivalent, with its 4f electrons held in the core, so their levels are left out of the gap. The blank's layer has as many cations as this one. What HSE06 adds to the blank is taken from a blank with eight. No cell was tested for whether bonds still join the silica to the hafnia.", "check_against_measurements": "At this dose the method failed its check. With La, Al and Y, mean shifts from the blank were 0.37 V off, where predicting no shift gives 0.29, though the three came out in the measured order. From the stack with no layer, which wasn't the check's zero, they were 0.20 V off. The measured values were interpolated or scaled from other doses, and the other elements and quantities are unchecked at this one. No measured shift was compared for Pm.", "limits": "There is no silicon channel, gate metal or fixed charge, and the layer was put at the interface by hand. The potentials have no explicit long-range electrostatics. PET-MAD's energies favour large dipoles more than r²SCAN's do, so it probably exaggerates differences between layers. The slab's free faces can set its gap. The melt's height is fixed by an assumed volume for each oxide, which the added thickness mostly repeats.", "note": "This is one small glass. Its step scatters from glass to glass by 0.6 to 1.2 V, depending on the layer, so only the mean of many is a prediction. A state's shares are as our DFT code divides it among the atoms, and another division would give other shares.", "caution": "Some of these results are doubtful; see the notes after them.", "zero_of_the_shifts": "The blank only adds HfO₂ to HfO₂, which should shift nothing, yet its vacuum step lies 0.41 ± 0.05 V from that of the stack with no layer, for an unknown cause. So the zero of these shifts is unsure by about that much, and those from the blank were mostly more negative than the measured ones.", "threshold_shift_of_all_cells_V": {"mean": -0.833, "standard_error": 0.078, "cells": 128, "mean_from_the_stack_with_no_layer": -0.423}, "r2SCAN": {"vacuum_step_hafnia_less_silica_eV": -1.051, "slab_gap_eV": 4.115, "highest_filled_state_shares": {"O": 0.94, "Si": 0.0, "Hf": 0.01, "Pm": 0.05}, "lowest_empty_state_shares": {"O": 0.44, "Si": 0.0, "Hf": 0.53, "Pm": 0.02}, "threshold_shift_V": -0.925, "largest_force_left_eV_per_angstrom": 0.572, "dopants": {"Pm": {"effective_coordination_number": 5.03, "oxygen_bond_angstrom": 2.351, "share_of_its_oxygens_on_Si": 0.53, "share_of_its_oxygens_on_Hf": 0.31}}, "Si_O_Si_bridges": 41, "oxygens_on_one_Si": 15, "O_O_bonds": 0}, "structure_from_the_learned_potentials": {"cell_angstrom": [10.5, 10.5, 31.0], "elements": "O O Si O Si O O O O O Si Si O O O O O O O Si O O Si O O O O O Si O O O O Si O Si O Si O O Si O O O Si O O O Si O Si Si Si Si Si O O O O O O O O O Si Si Si Si O Si O Si Hf O O O Hf Hf O O O O O O Hf Hf O O O O O O O O O O O O O O O Hf Hf O O Hf Hf O O Hf Hf O O O Hf O O Hf Hf Hf O Hf O O O O O Hf O O Hf Hf O Hf O O O O Hf Hf O O Hf Hf O Pm O O Pm O Pm O O O O O Pm O O O O Pm Pm Pm Pm O Pm Pm O Pm O O Pm O", "tags": "000100110111100000111011001101010000010101100100101111111100111110000000112212212121222121111221222222112111122221221122112121122211211112121112111111111111111111111111111111", "positions_angstrom": [[3.497, 2.172, 6.364], [4.709, 10.22, 8.691], [0.591, 2.062, 8.726], [7.345, 2.5, 9.41], [2.102, 1.363, 6.374], [1.678, 7.81, 5.266], [0.31, 2.822, 10.229], [3.936, 4.623, 12.691], [9.574, 1.588, 8.382], [8.604, 0.412, 10.589], [7.108, 4.046, 9.809], [10.182, 4.261, 10.79], [6.027, 4.374, 10.972], [1.025, 2.388, 5.708], [9.637, 4.157, 6.457], [4.038, 8.484, 5.918], [7.383, 0.137, 8.333], [5.687, 0.768, 6.524], [4.76, 7.396, 10.901], [4.385, 4.299, 11.163], [0.074, 5.726, 10.09], [10.448, 8.305, 8.999], [4.465, 1.376, 9.983], [8.533, 4.364, 10.538], [1.365, 6.654, 7.647], [8.922, 6.267, 8.077], [8.562, 7.415, 10.583], [2.302, 7.62, 9.894], [2.509, 8.99, 6.024], [0.653, 0.436, 11.232], [2.26, 10.498, 5.499], [4.054, 2.73, 10.983], [4.19, 7.248, 8.295], [8.236, 1.189, 9.201], [9.948, 6.637, 5.731], [6.011, 10.142, 7.665], [7.526, 5.428, 6.037], [3.742, 6.849, 9.819], [5.747, 3.474, 6.439], [7.231, 8.642, 12.519], [4.978, 2.168, 6.978], [4.752, 10.188, 13.766], [9.168, 1.119, 13.093], [4.911, 2.234, 8.621], [9.001, 5.64, 6.586], [10.448, 4.28, 12.38], [5.216, 6.1, 6.399], [1.629, 1.094, 7.922], [2.205, 0.214, 11.574], [0.963, 3.523, 8.086], [8.988, 6.903, 14.915], [9.634, 6.892, 9.418], [3.196, 9.806, 13.614], [4.491, 0.435, 16.863], [8.654, 7.972, 12.157], [3.616, 5.239, 10.068], [3.108, 6.178, 15.765], [2.497, 0.86, 13.122], [6.573, 4.87, 8.492], [2.074, 9.091, 7.577], [2.448, 8.983, 14.728], [5.574, 0.708, 10.969], [9.736, 9.165, 12.249], [8.328, 8.274, 15.518], [9.666, 0.244, 11.842], [6.244, 4.941, 6.884], [4.938, 7.596, 6.926], [1.471, 7.997, 8.572], [6.199, 8.6, 7.199], [1.042, 6.544, 6.048], [1.518, 5.007, 5.764], [0.704, 3.779, 6.483], [9.811, 8.973, 21.562], [2.69, 2.361, 20.035], [6.324, 6.542, 23.919], [9.824, 4.019, 23.729], [6.411, 3.846, 21.521], [8.074, 5.426, 24.211], [8.07, 9.306, 25.665], [8.132, 10.412, 22.038], [6.324, 4.017, 23.727], [1.078, 2.597, 21.971], [2.824, 6.541, 23.92], [2.82, 5.014, 20.023], [4.573, 5.427, 24.211], [1.072, 0.179, 24.197], [8.077, 6.867, 25.731], [8.204, 0.773, 18.271], [9.823, 1.298, 23.911], [6.591, 2.295, 14.013], [8.169, 5.187, 22.006], [1.073, 5.142, 21.97], [4.481, 10.42, 22.052], [4.571, 9.306, 25.669], [4.574, 6.866, 25.734], [9.914, 10.301, 20.07], [6.321, 9.27, 23.715], [4.572, 4.053, 25.68], [9.824, 6.544, 23.909], [4.571, 1.611, 25.725], [9.824, 9.273, 23.713], [6.324, 8.016, 25.301], [4.402, 6.324, 20.234], [4.523, 6.362, 18.257], [2.824, 9.267, 23.715], [8.203, 6.308, 20.149], [9.833, 3.75, 21.622], [9.818, 5.036, 19.956], [4.187, 9.402, 17.197], [1.072, 5.427, 24.21], [9.824, 8.014, 25.296], [1.074, 4.053, 25.682], [1.073, 1.61, 25.728], [4.7, 2.652, 21.534], [2.824, 8.016, 25.302], [2.822, 1.294, 23.909], [2.73, 7.616, 20.005], [4.415, 1.125, 20.206], [9.823, 2.76, 25.309], [6.323, 2.759, 25.307], [0.571, 9.99, 17.063], [1.06, 1.202, 20.506], [8.072, 4.052, 25.683], [6.312, 5.462, 20.214], [2.822, 4.017, 23.726], [8.078, 2.65, 21.876], [9.89, 7.645, 19.882], [4.572, 0.178, 24.195], [1.068, 6.866, 25.731], [6.323, 1.294, 23.913], [8.125, 1.232, 20.286], [2.837, 3.739, 21.611], [8.073, 1.611, 25.729], [2.802, 8.989, 21.559], [7.84, 7.978, 21.272], [1.031, 7.879, 21.798], [1.067, 10.386, 22.065], [1.072, 9.305, 25.667], [1.078, 6.402, 20.23], [8.073, 0.18, 24.196], [6.271, 0.071, 20.175], [4.494, 5.138, 22.044], [6.3, 9.266, 21.666], [2.823, 2.76, 25.305], [4.689, 1.395, 18.211], [2.312, 8.129, 16.928], [2.964, 0.705, 10.263], [2.766, 9.26, 12.095], [6.072, 6.368, 16.594], [5.465, 4.208, 16.601], [1.988, 5.567, 13.895], [7.959, 6.422, 18.153], [5.992, 0.582, 16.182], [2.275, 3.598, 14.858], [10.478, 6.495, 15.465], [9.075, 6.856, 13.244], [7.014, 10.472, 14.153], [3.396, 1.255, 15.955], [1.086, 3.261, 17.416], [6.782, 2.743, 19.727], [1.195, 6.187, 18.16], [8.49, 3.556, 13.763], [3.109, 4.446, 17.38], [4.239, 2.479, 13.908], [0.961, 1.677, 15.895], [8.035, 5.606, 15.274], [6.887, 2.454, 17.294], [9.925, 4.891, 17.302], [9.166, 2.951, 15.856], [6.081, 9.09, 10.512], [9.901, 2.344, 20.073], [4.773, 7.962, 21.404], [9.219, 9.251, 17.865], [2.75, 10.367, 20.082]]}, "structure_after_r2SCAN": {"cell_angstrom": [10.5, 10.5, 31.0], "elements": "O O Si O Si O O O O O Si Si O O O O O O O Si O O Si O O O O O Si O O O O Si O Si O Si O O Si O O O Si O O O Si O Si Si Si Si Si O O O O O O O O O Si Si Si Si O Si O Si Hf O O O Hf Hf O O O O O O Hf Hf O O O O O O O O O O O O O O O Hf Hf O O Hf Hf O O Hf Hf O O O Hf O O Hf Hf Hf O Hf O O O O O Hf O O Hf Hf O Hf O O O O Hf Hf O O Hf Hf O Pm O O Pm O Pm O O O O O Pm O O O O Pm Pm Pm Pm O Pm Pm O Pm O O Pm O", "tags": "000100110111100000111011001101010000010101100100101111111100111110000000112212212121222121111221222222112111122221221122112121122211211112121112111111111111111111111111111111", "positions_angstrom": [[3.497, 2.172, 6.364], [4.709, 10.22, 8.691], [0.591, 2.062, 8.726], [7.336, 2.5, 9.418], [2.102, 1.363, 6.374], [1.678, 7.81, 5.266], [0.336, 2.851, 10.209], [3.874, 4.592, 12.57], [9.574, 1.588, 8.382], [8.542, 0.426, 10.594], [7.134, 4.057, 9.809], [10.225, 4.292, 10.736], [6.063, 4.468, 10.938], [1.025, 2.388, 5.708], [9.637, 4.157, 6.457], [4.038, 8.484, 5.918], [7.383, 0.137, 8.333], [5.687, 0.768, 6.524], [4.735, 7.304, 10.868], [4.443, 4.231, 11.103], [0.056, 5.77, 10.063], [10.448, 8.305, 8.999], [4.561, 1.278, 9.959], [8.564, 4.34, 10.555], [1.365, 6.654, 7.647], [8.922, 6.267, 8.077], [8.444, 7.496, 10.385], [2.284, 7.51, 9.867], [2.509, 8.99, 6.024], [0.617, 0.458, 10.927], [2.26, 10.498, 5.499], [4.294, 2.624, 11.026], [4.19, 7.248, 8.295], [8.236, 1.189, 9.201], [9.948, 6.637, 5.731], [6.011, 10.142, 7.665], [7.526, 5.428, 6.037], [3.715, 6.743, 9.789], [5.747, 3.474, 6.439], [7.218, 8.705, 12.258], [4.978, 2.168, 6.978], [4.621, 10.028, 13.403], [9.324, 1.145, 12.985], [4.911, 2.234, 8.621], [9.001, 5.64, 6.586], [10.558, 4.322, 12.301], [5.216, 6.1, 6.399], [1.629, 1.094, 7.922], [2.142, 0.235, 11.394], [0.963, 3.523, 8.086], [8.922, 6.561, 14.498], [9.622, 6.918, 9.377], [3.069, 9.691, 13.359], [4.528, 0.299, 16.25], [8.643, 8.036, 11.962], [3.649, 5.124, 9.964], [3.222, 6.116, 15.289], [2.363, 0.796, 12.961], [6.573, 4.87, 8.492], [2.074, 9.091, 7.577], [2.336, 8.812, 14.435], [5.654, 0.481, 10.923], [9.79, 9.16, 12.091], [8.568, 7.891, 15.331], [9.72, 0.244, 11.724], [6.244, 4.941, 6.884], [4.938, 7.596, 6.926], [1.471, 7.997, 8.572], [6.199, 8.6, 7.199], [1.042, 6.544, 6.048], [1.518, 5.007, 5.764], [0.704, 3.779, 6.483], [9.681, 8.713, 20.794], [2.64, 2.118, 19.324], [6.241, 6.271, 23.17], [9.741, 3.748, 22.98], [6.36, 3.588, 20.794], [7.99, 5.156, 23.462], [7.986, 9.035, 24.916], [8.051, 10.128, 21.314], [6.24, 3.747, 22.978], [0.998, 2.334, 21.21], [2.74, 6.27, 23.171], [2.742, 4.781, 19.311], [4.49, 5.157, 23.462], [0.989, -0.092, 23.448], [7.993, 6.596, 24.982], [8.09, 0.532, 17.558], [9.739, 1.028, 23.162], [6.548, 2.52, 13.367], [8.121, 4.931, 21.245], [1.008, 4.889, 21.247], [4.372, 10.18, 21.317], [4.488, 9.036, 24.92], [4.49, 6.595, 24.985], [9.808, 10.069, 19.361], [6.237, 8.999, 22.966], [4.488, 3.782, 24.931], [9.74, 6.273, 23.16], [4.488, 1.34, 24.976], [9.74, 9.002, 22.964], [6.241, 7.746, 24.552], [4.324, 6.093, 19.589], [4.501, 6.153, 17.637], [2.74, 8.997, 22.966], [8.102, 5.995, 19.357], [9.758, 3.476, 20.89], [9.793, 4.794, 19.251], [4.34, 9.263, 16.639], [0.989, 5.156, 23.461], [9.74, 7.744, 24.547], [0.991, 3.782, 24.933], [0.989, 1.34, 24.978], [4.655, 2.418, 20.789], [2.74, 7.745, 24.553], [2.739, 1.023, 23.16], [2.639, 7.406, 19.252], [4.319, 0.879, 19.506], [9.74, 2.489, 24.56], [6.239, 2.489, 24.558], [0.688, 9.917, 16.609], [0.977, 0.972, 19.71], [7.988, 3.782, 24.934], [6.198, 5.258, 19.61], [2.738, 3.746, 22.977], [8.006, 2.373, 21.188], [9.769, 7.394, 19.05], [4.488, -0.093, 23.446], [0.985, 6.595, 24.982], [6.239, 1.023, 23.164], [8.049, 0.984, 19.544], [2.756, 3.485, 20.88], [7.989, 1.34, 24.98], [2.687, 8.775, 20.81], [7.705, 7.746, 20.397], [0.909, 7.634, 21.025], [0.998, 10.147, 21.296], [0.988, 9.035, 24.918], [0.993, 6.16, 19.496], [7.989, -0.09, 23.447], [6.193, -0.114, 19.495], [4.373, 4.882, 21.346], [6.215, 9.021, 20.918], [2.74, 2.489, 24.556], [4.771, 1.25, 17.583], [2.521, 7.963, 16.537], [2.995, 0.789, 10.179], [2.583, 9.232, 11.827], [5.804, 5.919, 15.842], [5.11, 3.794, 15.773], [1.846, 5.408, 13.607], [7.772, 5.634, 17.433], [5.88, 0.689, 15.385], [2.22, 3.514, 14.659], [10.318, 5.784, 14.885], [9.075, 6.803, 12.871], [6.682, 10.778, 13.223], [3.276, 1.031, 15.495], [1.039, 2.896, 17.024], [6.838, 2.617, 18.994], [1.201, 5.938, 17.451], [8.519, 3.509, 13.428], [2.918, 4.281, 16.829], [4.231, 2.56, 13.867], [0.985, 1.382, 15.452], [7.719, 5.447, 14.539], [6.886, 2.304, 16.668], [9.903, 4.486, 16.847], [8.943, 2.841, 15.526], [6.096, 8.835, 10.286], [9.807, 2.107, 19.34], [4.657, 7.748, 20.702], [9.273, 9.125, 17.182], [2.673, 10.117, 19.301]]}, "notes_on_the_results": {"known_limit": "Where our DFT code holds a lanthanide's 4f shell in the core, it uses pslibrary's PAW files with an added f projector. That projector was set by agreement with VASP, so a repeat in VASP isn't wholly independent. "}, "run_times": ["melt and quench of 2 cells with the learned potential PET-MAD, 64 runs (174 atoms): 4,081 to 6,000 s each on 4 vCPUs (AMD EPYC).", "r²SCAN relaxation in our DFT code, 128 runs (174 atoms): 169 to 997 s each on 16 vCPUs (AMD EPYC, Intel Xeon).", "HSE06 single point in our DFT code, 4 runs (174 atoms): 548 to 1,548 s each on 16 vCPUs (AMD EPYC, Intel Xeon)."]}